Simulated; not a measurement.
{"formula": "Ta2NiRuSn2", "space_group": "I-42d", "property": "spin–orbit splittings at the band edges", "method": {"name": "r²SCAN with spin–orbit coupling", "program": "dft", "known_error": "In our tests on 11 semiconductors with no atom heavier than tellurium, r²SCAN's split-off energies were typically 5% under the measured ones (in Carrier and Wei, arXiv:cond-mat/0403409), while its gaps are usually too narrow, and its spin splittings have had only one test against measurement (Sakano et al., arXiv:1205.3005)."}, "notes": ["The bands, and so the gap, were made self-consistent with spin–orbit coupling, with no atom moved.", "Coordinates of k are in the reciprocal axes of the conventional cell.", "The remaining notes are on the crystal's structure and ground state.", "In an intermetallic compound, boride, carbide or silicide of a transition metal, the gap in r²SCAN can be too wide as well as too narrow."], "structure": {"cell": {"a": 6.077, "c": 12.111}, "sites": [["Ta", "8d", 0.2524, 0.25, 0.125], ["Ni", "4a", 0, 0, 0], ["Ru", "4b", 0, 0, 0.5], ["Sn", "8d", 0.7621, 0.25, 0.125]], "relaxed_in": "r²SCAN", "starting_structure": "a calculated one from the Open Quantum Materials Database"}, "values": {"r²SCAN_gap_without_the_coupling_eV": 0.43, "r²SCAN_gap_with_the_coupling_eV": 0.42, "valence_top_at": "Γ", "conduction_bottom_at": "near k = (0, 0, 0.83)", "valence_spin_splitting_meV": 0, "valence_spin_splitting_coefficient_α_eV_Å": "under 0.05", "conduction_spin_splitting_meV": 0}, "ground_state": {"method": "r²SCAN", "program": "dft", "energy_above_hull_meV_per_atom": 0, "magnetic_order": "none"}, "notes_on_the_results": {"notes": ["Without the coupling, neither edge is a threefold level that lies clear of the other bands, so no split-off energy is given.", "Spins at the valence edge: the band's two branches lie within 1 meV of each other. Near Γ they have no splitting that is linear in k, or one with a coefficient under 0.05 eV Å. The fit gives about 0.033, which is too small to be resolved here.", "Spins at the conduction edge: the band's two branches lie within 1 meV of each other. The edge lies 0.086 Å⁻¹ from the zone-boundary point k = (0, 0, 1), where time reversal makes them meet, and 28 meV lower than the band there. That is more than the splitting, so the edge has been moved by something else, and no linear coefficient describes it."]}, "run_times": {"this_property": ["r²SCAN+SOC single point with band energies (12 atoms, 75 k-points, with a search for the band edges over many further k-points): 55 s on 16 vCPUs (AMD EPYC)."]}}